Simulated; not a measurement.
{"formula": "PdHBr4", "space_group": "C2/c", "property": "Bader charges", "method": {"name": "r²SCAN+rVV10, with Bader's analysis of the density", "program": "our DFT code", "known_error": "In our tests on over 100 crystals, our DFT code's and VASP's mean charges of an element differed by 0.01 e in the median, and by about 0.3 e at most, in perchlorates, where our DFT code's match a calculation with all the electrons."}, "notes": ["A Bader charge is not an oxidation state: in a salt it's usually smaller, and in an alloy it also counts how the atoms share the space.", "Our own script averages the atoms' charges, and gives any maximum of the density on a bond between two like atoms of a non-metal or metalloid to those atoms.", "Electrons between the atoms, as in an electride, count as an atom's unless the density has a maximum there.", "The remaining notes are on the crystal's structure and ground state.", "Without a U, r²SCAN+rVV10 can turn an insulating oxide or halide with moments into a metal.", "r²SCAN+rVV10 can give a metal moments that are too large, or that the real one lacks, and can choose the wrong order."], "caution": "The crystal's structure or ground state is in some doubt; see the notes after the results.", "structure": {"cell": {"a": 5.978, "b": 17.422, "c": 6.454, "beta": 97.56}, "sites": [["Pd", "4e", 0, 0.054, 0.25], ["H", "4e", 0, 0.6542, 0.25], ["Br", "8f", 0.2389, 0.1602, 0.1095], ["Br", "8f", 0.2409, 0.0513, 0.5931]], "relaxed_in": "r²SCAN+rVV10", "starting_structure": "a calculated one from the Alexandria database"}, "values": {"mean_charges_e": {"Pd": 0.67, "H": 0.28, "Br": -0.24}, "mean_basin_volumes_Å3": {"Pd": 15.3, "H": 3.8, "Br": 33.1}}, "ground_state": {"method": "r²SCAN+rVV10", "program": "our DFT code", "energy_above_hull_meV_per_atom": 79, "magnetic_order": "ferromagnetic", "kind_of_order_is_decided_in_this_method": false}, "notes_on_the_results": {"notes": ["The basins leave out 9% of the cell, where the density is under 0.001 electrons per bohr³.", "The remaining notes are on the crystal's structure and ground state.", "The magnetic order is undecided, since the lowest states are too close to rank with confidence."]}, "run_times": {"this_property": ["Our DFT code, r²SCAN+rVV10 single point with Bader charges (12 atoms, 270 k-points, spin-polarised): 21 s on 16 vCPUs (AMD EPYC)."]}}